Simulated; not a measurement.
{"material": "amorphous Sc₀.₇Si₀.₃O₁.₆₅ on GaN", "family": "amorphous insulators on GaN and silicon carbide", "design": {"channel": "GaN", "host": "Sc", "guest": "Si", "share": 0.3, "nitrogen": 0}, "what": "one periodic stack of amorphous Sc₀.₇Si₀.₃O₁.₆₅ and GaN(0001), with two interfaces", "formula": "Ga120Sc30H18N120O80Si13", "method": "Quenched from the melt with the learned potential PET-MAD, and partly relaxed in r²SCAN with the channel's inner planes held. The barriers use this stack's line-up, HSE06 edges for the channel, and dielectric-dependent PBE0 edges for the vibrating glass. The channel is two mirrored halves, whose backs are capped with hydrogen and face each other across a gap.", "check_against_measurements": {"summary": "Barriers for holes were compared with 18 photoemission values from three groups, mostly of simple oxides on GaN. A change of insulator within one group's values was 0.63 eV off, against 1.03 eV for predicting no change, but among the metal oxides alone it was hardly better than predicting no change. Barriers for electrons failed the same check (1.6 eV off, no better than no change), and oxynitrides, the interface's own dipole and the other properties are unchecked.", "properties": {"barrier for holes": {"bar": "missed, with an error in a change of 0.63 eV, where 0.5 was allowed and predicting no change gives 1.03", "least_change_taken_as_resolved": "0.65 eV"}}, "failed": {"barrier for electrons": "an error in a change of 1.63 eV, against a bar of 0.50 and 1.60 for predicting no change"}}, "known_limit": "Against 12 measured cases on GaN and SiC, ten of this method's conduction edges were within about 0.8 eV, as often high as low. MgO's was about 3 eV too low, and that of an oxide of Al and Ti 1.5 eV too high. So a change in the barrier for electrons between insulators was no better than predicting none.", "caveats": ["By our own rule, a cell is partly crystallised if its cations' strongest Bragg peak is over half a perfect crystal's. Glassy ones have 0.15 to 0.4 of it, and some lie between.", "The hybrid's gaps of these glasses can miss those of real films by about 2 eV either way. Silica's is 9.9 eV against a measured 8.9 (Afanas'ev and Stesmans, 2000), and MgO's barriers on GaN are 2.3 eV for holes and 0.1 for electrons, against a measured 1.2 and 2.8 (Supardan and colleagues, 2019)."], "quench_ps": 13.8, "partly_crystallised": false, "strongest_bragg_peak_of_the_cations": 0.257, "barriers_ev": {"electrons": 2.585, "holes": 1.101}, "r2scan_gap_at_one_k_point_ev": 1.928, "largest_force_left_ev_angstrom": 0.046, "structure_from_learned_potential": {"lattice_angstrom": [[9.567, 5.524, 0.0], [-9.567, 5.524, 0.0], [0.0, 0.0, 46.436]], "sites_fractional": [["Ga", 0.9994, 0.5022, 0.6039], ["Ga", 0.1652, 0.8322, 0.606], ["Ga", 0.0013, 0.0013, 0.6051], ["Ga", 0.1653, 0.333, 0.6011], ["Ga", 0.3283, 0.6576, 0.6048], ["Ga", 0.3358, 0.17, 0.6031], ["Ga", 0.4999, 0.5014, 0.6033], ["Ga", 0.6606, 0.8383, 0.6068], ["Ga", 0.4991, 0.0045, 0.6033], ["Ga", 0.6677, 0.3359, 0.6018], ["Ga", 0.8364, 0.6727, 0.6047], ["Ga", 0.8351, 0.1677, 0.6044], ["N", 0.1677, 0.6669, 0.5907], ["N", 0.3319, 0.0005, 0.5908], ["N", 0.1677, 0.1661, 0.5901], ["N", 0.3332, 0.4994, 0.5886], ["N", 0.4927, 0.832, 0.5919], ["N", 0.5009, 0.3357, 0.5892], ["N", 0.6665, 0.6733, 0.5921], ["N", 0.8312, 0.9978, 0.5913], ["N", 0.6677, 0.167, 0.5901], ["N", 0.8332, 0.5029, 0.59], ["N", 0.0029, 0.837, 0.5903], ["N", 0.999, 0.335, 0.5895], ["Ga", 0.1672, 0.667, 0.5487], ["Ga", 0.3324, 0.9993, 0.5485], ["Ga", 0.1665, 0.1659, 0.548], ["Ga", 0.3337, 0.5005, 0.5475], ["Ga", 0.4991, 0.8326, 0.5489], ["Ga", 0.4999, 0.3337, 0.5476], ["Ga", 0.6672, 0.6683, 0.5492], ["Ga", 0.8331, 0.9992, 0.549], ["Ga", 0.6673, 0.1666, 0.548], ["Ga", 0.8339, 0.501, 0.5481], ["Ga", 0.0008, 0.834, 0.5487], ["Ga", 0.9996, 0.3339, 0.5479], ["N", 0.0, 0.5, 0.5345], ["N", 0.1667, 0.8333, 0.5345], ["N", 0.0, 0.0, 0.5345], ["N", 0.1667, 0.3333, 0.5345], ["N", 0.3333, 0.6667, 0.5345], ["N", 0.3333, 0.1667, 0.5345], ["N", 0.5, 0.5, 0.5345], ["N", 0.6667, 0.8333, 0.5345], ["N", 0.5, 0.0, 0.5345], ["N", 0.6667, 0.3333, 0.5345], ["N", 0.8333, 0.6667, 0.5345], ["N", 0.8333, 0.1667, 0.5345], ["Ga", 0.0, 0.5, 0.4924], ["Ga", 0.1667, 0.8333, 0.4924], ["Ga", 0.0, 0.0, 0.4924], ["Ga", 0.1667, 0.3333, 0.4924], ["Ga", 0.3333, 0.6667, 0.4924], ["Ga", 0.3333, 0.1667, 0.4924], ["Ga", 0.5, 0.5, 0.4924], ["Ga", 0.6667, 0.8333, 0.4924], ["Ga", 0.5, 0.0, 0.4924], ["Ga", 0.6667, 0.3333, 0.4924], ["Ga", 0.8333, 0.6667, 0.4924], ["Ga", 0.8333, 0.1667, 0.4924], ["N", 0.1667, 0.6667, 0.4786], ["N", 0.3333, 1.0, 0.4786], ["N", 0.1667, 0.1667, 0.4786], ["N", 0.3333, 0.5, 0.4786], ["N", 0.5, 0.8333, 0.4786], ["N", 0.5, 0.3333, 0.4786], ["N", 0.6667, 0.6667, 0.4786], ["N", 0.8333, 1.0, 0.4786], ["N", 0.6667, 0.1667, 0.4786], ["N", 0.8333, 0.5, 0.4786], ["N", 0.0, 0.8333, 0.4786], ["N", 1.0, 0.3333, 0.4786], ["Ga", 0.1667, 0.6667, 0.4364], ["Ga", 0.3333, 1.0, 0.4364], ["Ga", 0.1667, 0.1667, 0.4364], ["Ga", 0.3333, 0.5, 0.4364], ["Ga", 0.5, 0.8333, 0.4364], ["Ga", 0.5, 0.3333, 0.4364], ["Ga", 0.6667, 0.6667, 0.4364], ["Ga", 0.8333, 1.0, 0.4364], ["Ga", 0.6667, 0.1667, 0.4364], ["Ga", 0.8333, 0.5, 0.4364], ["Ga", 0.0, 0.8333, 0.4364], ["Ga", 1.0, 0.3333, 0.4364], ["N", 0.0, 0.5, 0.4226], ["N", 0.1667, 0.8333, 0.4226], ["N", 0.0, 0.0, 0.4226], ["N", 0.1667, 0.3333, 0.4226], ["N", 0.3333, 0.6667, 0.4226], ["N", 0.3333, 0.1667, 0.4226], ["N", 0.5, 0.5, 0.4226], ["N", 0.6667, 0.8333, 0.4226], ["N", 0.5, 0.0, 0.4226], ["N", 0.6667, 0.3333, 0.4226], ["N", 0.8333, 0.6667, 0.4226], ["N", 0.8333, 0.1667, 0.4226], ["Ga", 0.0, 0.5, 0.3805], ["Ga", 0.1667, 0.8333, 0.3805], ["Ga", 0.0, 0.0, 0.3805], ["Ga", 0.1667, 0.3333, 0.3805], ["Ga", 0.3333, 0.6667, 0.3805], ["Ga", 0.3333, 0.1667, 0.3805], ["Ga", 0.5, 0.5, 0.3805], ["Ga", 0.6667, 0.8333, 0.3805], ["Ga", 0.5, 0.0, 0.3805], ["Ga", 0.6667, 0.3333, 0.3805], ["Ga", 0.8333, 0.6667, 0.3805], ["Ga", 0.8333, 0.1667, 0.3805], ["N", 0.1667, 0.6667, 0.3667], ["N", 0.3333, 1.0, 0.3667], ["N", 0.1667, 0.1667, 0.3667], ["N", 0.3333, 0.5, 0.3667], ["N", 0.5, 0.8333, 0.3667], ["N", 0.5, 0.3333, 0.3667], ["N", 0.6667, 0.6667, 0.3667], ["N", 0.8333, 1.0, 0.3667], ["N", 0.6667, 0.1667, 0.3667], ["N", 0.8333, 0.5, 0.3667], ["N", 0.0, 0.8333, 0.3667], ["N", 1.0, 0.3333, 0.3667], ["H", 0.3333, 1.0, 0.3447], ["H", 0.1667, 0.1667, 0.3447], ["H", 0.3333, 0.5, 0.3447], ["H", 0.5, 0.8333, 0.3447], ["H", 0.6667, 0.6667, 0.3447], ["H", 0.6667, 0.1667, 0.3447], ["H", 0.8333, 0.5, 0.3447], ["H", 0.0, 0.8333, 0.3447], ["H", 1.0, 0.3333, 0.3447], ["Ga", 0.9984, 0.4983, 0.9997], ["Ga", 0.1721, 0.8316, 0.9982], ["Ga", 0.0037, 0.9997, 0.0015], ["Ga", 0.1646, 0.3301, 0.0031], ["Ga", 0.3351, 0.6664, 0.0008], ["Ga", 0.3355, 0.1671, 0.0054], ["Ga", 0.4998, 0.502, 0.999], ["Ga", 0.6737, 0.8313, 0.9991], ["Ga", 0.5027, 0.9981, 0.9989], ["Ga", 0.6669, 0.3323, 0.9996], ["Ga", 0.8301, 0.6613, 0.9997], ["Ga", 0.835, 0.1673, 0.0006], ["N", 0.1674, 0.6639, 0.0134], ["N", 0.3359, 0.9977, 0.014], ["N", 0.1657, 0.1648, 0.0164], ["N", 0.3329, 0.4992, 0.0135], ["N", 0.5051, 0.8315, 0.013], ["N", 0.5035, 0.3385, 0.0142], ["N", 0.6657, 0.6639, 0.0141], ["N", 0.8363, 1.0, 0.014], ["N", 0.6662, 0.1645, 0.0132], ["N", 0.8333, 0.4975, 0.0142], ["N", 0.0025, 0.8301, 0.0118], ["N", 0.0001, 0.3338, 0.0147], ["Ga", 0.1664, 0.6659, 0.0556], ["Ga", 0.3336, 0.9982, 0.0561], ["Ga", 0.1657, 0.1662, 0.0575], ["Ga", 0.3342, 0.5004, 0.0561], ["Ga", 0.5014, 0.8335, 0.0555], ["Ga", 0.5018, 0.3355, 0.0562], ["Ga", 0.6665, 0.6663, 0.0558], ["Ga", 0.8334, 1.0, 0.0559], ["Ga", 0.6662, 0.1664, 0.0555], ["Ga", 0.8332, 0.4995, 0.0558], ["Ga", 0.0005, 0.8324, 0.0552], ["Ga", 0.9995, 0.3338, 0.0563], ["N", 0.0, 0.5, 0.0697], ["N", 0.1667, 0.8333, 0.0697], ["N", 0.0, 0.0, 0.0697], ["N", 0.1667, 0.3333, 0.0697], ["N", 0.3333, 0.6667, 0.0697], ["N", 0.3333, 0.1667, 0.0697], ["N", 0.5, 0.5, 0.0697], ["N", 0.6667, 0.8333, 0.0697], ["N", 0.5, 0.0, 0.0697], ["N", 0.6667, 0.3333, 0.0697], ["N", 0.8333, 0.6667, 0.0697], ["N", 0.8333, 0.1667, 0.0697], ["Ga", 0.0, 0.5, 0.1119], ["Ga", 0.1667, 0.8333, 0.1119], ["Ga", 0.0, 0.0, 0.1119], ["Ga", 0.1667, 0.3333, 0.1119], ["Ga", 0.3333, 0.6667, 0.1119], ["Ga", 0.3333, 0.1667, 0.1119], ["Ga", 0.5, 0.5, 0.1119], ["Ga", 0.6667, 0.8333, 0.1119], ["Ga", 0.5, 0.0, 0.1119], ["Ga", 0.6667, 0.3333, 0.1119], ["Ga", 0.8333, 0.6667, 0.1119], ["Ga", 0.8333, 0.1667, 0.1119], ["N", 0.1667, 0.6667, 0.1256], ["N", 0.3333, 1.0, 0.1256], ["N", 0.1667, 0.1667, 0.1256], ["N", 0.3333, 0.5, 0.1256], ["N", 0.5, 0.8333, 0.1256], ["N", 0.5, 0.3333, 0.1256], ["N", 0.6667, 0.6667, 0.1256], ["N", 0.8333, 1.0, 0.1256], ["N", 0.6667, 0.1667, 0.1256], ["N", 0.8333, 0.5, 0.1256], ["N", 0.0, 0.8333, 0.1256], ["N", 1.0, 0.3333, 0.1256], ["Ga", 0.1667, 0.6667, 0.1678], ["Ga", 0.3333, 1.0, 0.1678], ["Ga", 0.1667, 0.1667, 0.1678], ["Ga", 0.3333, 0.5, 0.1678], ["Ga", 0.5, 0.8333, 0.1678], ["Ga", 0.5, 0.3333, 0.1678], ["Ga", 0.6667, 0.6667, 0.1678], ["Ga", 0.8333, 1.0, 0.1678], ["Ga", 0.6667, 0.1667, 0.1678], ["Ga", 0.8333, 0.5, 0.1678], ["Ga", 0.0, 0.8333, 0.1678], ["Ga", 1.0, 0.3333, 0.1678], ["N", 0.0, 0.5, 0.1816], ["N", 0.1667, 0.8333, 0.1816], ["N", 0.0, 0.0, 0.1816], ["N", 0.1667, 0.3333, 0.1816], ["N", 0.3333, 0.6667, 0.1816], ["N", 0.3333, 0.1667, 0.1816], ["N", 0.5, 0.5, 0.1816], ["N", 0.6667, 0.8333, 0.1816], ["N", 0.5, 0.0, 0.1816], ["N", 0.6667, 0.3333, 0.1816], ["N", 0.8333, 0.6667, 0.1816], ["N", 0.8333, 0.1667, 0.1816], ["Ga", 0.0, 0.5, 0.2237], ["Ga", 0.1667, 0.8333, 0.2237], ["Ga", 0.0, 0.0, 0.2237], ["Ga", 0.1667, 0.3333, 0.2237], ["Ga", 0.3333, 0.6667, 0.2237], ["Ga", 0.3333, 0.1667, 0.2237], ["Ga", 0.5, 0.5, 0.2237], ["Ga", 0.6667, 0.8333, 0.2237], ["Ga", 0.5, 0.0, 0.2237], ["Ga", 0.6667, 0.3333, 0.2237], ["Ga", 0.8333, 0.6667, 0.2237], ["Ga", 0.8333, 0.1667, 0.2237], ["N", 0.1667, 0.6667, 0.2375], ["N", 0.3333, 1.0, 0.2375], ["N", 0.1667, 0.1667, 0.2375], ["N", 0.3333, 0.5, 0.2375], ["N", 0.5, 0.8333, 0.2375], ["N", 0.5, 0.3333, 0.2375], ["N", 0.6667, 0.6667, 0.2375], ["N", 0.8333, 1.0, 0.2375], ["N", 0.6667, 0.1667, 0.2375], ["N", 0.8333, 0.5, 0.2375], ["N", 0.0, 0.8333, 0.2375], ["N", 1.0, 0.3333, 0.2375], ["H", 0.3333, 1.0, 0.2595], ["H", 0.1667, 0.1667, 0.2595], ["H", 0.3333, 0.5, 0.2595], ["H", 0.5, 0.8333, 0.2595], ["H", 0.6667, 0.6667, 0.2595], ["H", 0.6667, 0.1667, 0.2595], ["H", 0.8333, 0.5, 0.2595], ["H", 0.0, 0.8333, 0.2595], ["H", 1.0, 0.3333, 0.2595], ["O", 0.6615, 0.0241, 0.6904], ["O", 0.8877, 0.0254, 0.83], ["O", 0.541, 0.7061, 0.9189], ["O", 0.9443, 0.2766, 0.7994], ["O", 0.158, 0.3075, 0.9627], ["O", 0.0802, 0.5465, 0.8797], ["Sc", 0.1128, 0.0819, 0.7626], ["O", 0.632, 0.4482, 0.9128], ["O", 0.4574, 0.1544, 0.9047], ["O", 0.3213, 0.1898, 0.9667], ["Sc", 0.0683, 0.9492, 0.8297], ["O", 0.9731, 0.1664, 0.9131], ["Sc", 0.8963, 0.0652, 0.8769], ["O", 0.6739, 0.0433, 0.811], ["O", 0.1215, 0.8879, 0.8895], ["Sc", 0.6722, 0.1826, 0.7137], ["Sc", 0.8192, 0.5109, 0.6662], ["O", 0.3052, 0.6009, 0.6449], ["Sc", 0.7095, 0.6756, 0.9298], ["Sc", 0.0019, 0.3293, 0.9373], ["Sc", 0.8549, 0.0063, 0.9402], ["O", 0.3639, 0.1774, 0.6437], ["O", 0.6858, 0.9836, 0.8878], ["O", 0.3956, 0.9715, 0.7981], ["Si", 0.9519, 0.803, 0.8899], ["O", 0.8547, 0.6746, 0.6434], ["O", 0.5245, 0.2164, 0.6908], ["O", 0.9926, 0.8881, 0.7848], ["O", 0.8235, 0.4301, 0.8562], ["Sc", 0.3649, 0.278, 0.8222], ["O", 0.5645, 0.5983, 0.8713], ["Si", 0.4082, 0.5889, 0.9369], ["O", 0.8569, 0.8656, 0.6891], ["O", 0.4102, 0.9172, 0.8559], ["O", 0.9003, 0.7848, 0.8557], ["O", 0.8412, 0.3531, 0.6942], ["Sc", 0.2279, 0.7388, 0.8736], ["O", 0.1588, 0.0087, 0.6931], ["Sc", 0.5485, 0.7735, 0.8753], ["Sc", 0.5364, 0.0415, 0.8874], ["O", 0.2436, 0.202, 0.9191], ["O", 0.3083, 0.3951, 0.6873], ["O", 0.2087, 0.8169, 0.96], ["Sc", 0.843, 0.0075, 0.6721], ["O", 0.586, 0.4775, 0.7461], ["Si", 0.7408, 0.5761, 0.7316], ["O", 0.2983, 0.0718, 0.8386], ["O", 0.7274, 0.8314, 0.9612], ["O", 0.5895, 0.4377, 0.8297], ["Sc", 0.6506, 0.4379, 0.7873], ["Sc", 0.4833, 0.2884, 0.9351], ["O", 0.6128, 0.1883, 0.8581], ["Sc", 0.7007, 0.6505, 0.8393], ["Si", 0.3275, 0.9428, 0.829], ["Sc", 0.1506, 0.336, 0.7192], ["O", 0.6462, 0.8042, 0.8347], ["O", 0.648, 0.324, 0.9602], ["Sc", 0.8178, 0.4805, 0.936], ["O", 0.8318, 0.5155, 0.7482], ["Sc", 0.9883, 0.3373, 0.6661], ["O", 0.0186, 0.6633, 0.6925], ["O", 0.9756, 0.4734, 0.9604], ["Sc", 0.7736, 0.2482, 0.8298], ["Si", 0.3245, 0.4664, 0.6556], ["O", 0.5183, 0.1436, 0.742], ["Sc", 0.4456, 0.2758, 0.7376], ["Si", 0.7358, 0.9398, 0.8139], ["Si", 0.5103, 0.1965, 0.6569], ["Si", 0.5436, 0.9315, 0.6663], ["Sc", 0.1828, 0.1578, 0.6708], ["O", 0.0902, 0.1012, 0.8614], ["O", 0.3522, 0.6546, 0.8663], ["O", 0.487, 0.9639, 0.9597], ["Si", 0.1834, 0.1806, 0.951], ["O", 0.6361, 0.8838, 0.6456], ["O", 0.1291, 0.492, 0.6958], ["O", 0.6496, 0.3292, 0.6421], ["O", 0.7564, 0.6539, 0.7972], ["O", 0.7678, 0.1797, 0.7522], ["O", 0.0172, 0.0125, 0.6448], ["Sc", 0.0682, 0.2379, 0.8265], ["O", 0.2621, 0.3856, 0.8334], ["O", 0.8024, 0.7376, 0.7431], ["O", 0.4821, 0.5207, 0.9582], ["O", 0.0396, 0.0356, 0.9606], ["O", 0.3949, 0.8235, 0.6785], ["O", 0.0217, 0.1948, 0.6906], ["O", 0.1684, 0.8133, 0.8338], ["O", 0.4473, 0.2804, 0.7828], ["O", 0.9939, 0.499, 0.6437], ["O", 0.3598, 0.839, 0.911], ["O", 0.8695, 0.3596, 0.9089], ["Si", 0.3492, 0.8334, 0.9457], ["O", 0.4679, 0.4895, 0.6419], ["Sc", 0.5749, 0.107, 0.7796], ["O", 0.3506, 0.6796, 0.9578], ["Sc", 0.1915, 0.6824, 0.6694], ["O", 0.1577, 0.1446, 0.8033], ["O", 0.3953, 0.3061, 0.8684], ["O", 0.7311, 0.5509, 0.6979], ["O", 0.8538, 0.1658, 0.9613], ["O", 0.2512, 0.2352, 0.7368], ["Sc", 0.3462, 0.4696, 0.8727], ["Sc", 0.9758, 0.5065, 0.721], ["Sc", 0.006, 0.8389, 0.6736], ["O", 0.9399, 0.2753, 0.8598], ["O", 0.9908, 0.1522, 0.7544], ["O", 0.2884, 0.4794, 0.9161], ["O", 0.696, 0.2934, 0.7971], ["O", 0.0348, 0.3953, 0.7478], ["O", 0.868, 0.8801, 0.9053], ["Sc", 0.601, 0.3559, 0.871], ["O", 0.799, 0.6233, 0.9613], ["O", 0.1768, 0.3346, 0.6412], ["Si", 0.9322, 0.4098, 0.8762], ["O", 0.8787, 0.6583, 0.9077], ["Sc", 0.2577, 0.1085, 0.8838], ["Si", 0.9264, 0.2499, 0.7646], ["Si", 0.8279, 0.7894, 0.7761], ["O", 0.5183, 0.0503, 0.6455], ["O", 0.7513, 0.8813, 0.7827], ["O", 0.8567, 0.1734, 0.6431], ["O", 0.1632, 0.8162, 0.6448]]}, "structure_after_r2scan": {"lattice_angstrom": [[9.567, 5.524, 0.0], [-9.567, 5.524, 0.0], [0.0, 0.0, 46.436]], "sites_fractional": [["Ga", 0.9993, 0.5026, 0.6041], ["Ga", 0.1654, 0.8327, 0.6058], ["Ga", 0.0015, 0.0016, 0.6053], ["Ga", 0.1655, 0.3334, 0.6014], ["Ga", 0.3282, 0.6581, 0.6046], ["Ga", 0.3357, 0.1703, 0.6032], ["Ga", 0.4999, 0.5019, 0.6033], ["Ga", 0.6608, 0.8392, 0.6068], ["Ga", 0.4994, 0.0048, 0.6032], ["Ga", 0.6679, 0.3365, 0.6018], ["Ga", 0.8363, 0.6728, 0.6049], ["Ga", 0.8354, 0.1683, 0.6046], ["N", 0.1675, 0.667, 0.5907], ["N", 0.3325, 0.0015, 0.5907], ["N", 0.168, 0.1669, 0.5902], ["N", 0.3331, 0.4997, 0.5885], ["N", 0.4929, 0.8326, 0.5919], ["N", 0.501, 0.3362, 0.5893], ["N", 0.6667, 0.6739, 0.5922], ["N", 0.8316, 0.9985, 0.5914], ["N", 0.668, 0.1676, 0.5901], ["N", 0.8333, 0.5033, 0.59], ["N", 0.0026, 0.8373, 0.5904], ["N", 0.9995, 0.3356, 0.5897], ["Ga", 0.167, 0.6669, 0.5488], ["Ga", 0.3325, 0.9995, 0.5485], ["Ga", 0.1665, 0.166, 0.5482], ["Ga", 0.3334, 0.5003, 0.5475], ["Ga", 0.499, 0.8327, 0.5489], ["Ga", 0.4998, 0.3339, 0.5478], ["Ga", 0.6673, 0.6685, 0.5493], ["Ga", 0.8332, 0.9993, 0.5491], ["Ga", 0.6674, 0.1667, 0.5481], ["Ga", 0.8339, 0.5011, 0.5482], ["Ga", 0.0007, 0.8341, 0.5488], ["Ga", 0.9996, 0.3339, 0.5481], ["N", 0.0, 0.5, 0.5345], ["N", 0.1667, 0.8333, 0.5345], ["N", 0.0, 0.0, 0.5345], ["N", 0.1667, 0.3333, 0.5345], ["N", 0.3333, 0.6667, 0.5345], ["N", 0.3333, 0.1667, 0.5345], ["N", 0.5, 0.5, 0.5345], ["N", 0.6667, 0.8333, 0.5345], ["N", 0.5, 0.0, 0.5345], ["N", 0.6667, 0.3333, 0.5345], ["N", 0.8333, 0.6667, 0.5345], ["N", 0.8333, 0.1667, 0.5345], ["Ga", 0.0, 0.5, 0.4924], ["Ga", 0.1667, 0.8333, 0.4924], ["Ga", 0.0, 0.0, 0.4924], ["Ga", 0.1667, 0.3333, 0.4924], ["Ga", 0.3333, 0.6667, 0.4924], ["Ga", 0.3333, 0.1667, 0.4924], ["Ga", 0.5, 0.5, 0.4924], ["Ga", 0.6667, 0.8333, 0.4924], ["Ga", 0.5, 0.0, 0.4924], ["Ga", 0.6667, 0.3333, 0.4924], ["Ga", 0.8333, 0.6667, 0.4924], ["Ga", 0.8333, 0.1667, 0.4924], ["N", 0.1667, 0.6667, 0.4786], ["N", 0.3333, 1.0, 0.4786], ["N", 0.1667, 0.1667, 0.4786], ["N", 0.3333, 0.5, 0.4786], ["N", 0.5, 0.8333, 0.4786], ["N", 0.5, 0.3333, 0.4786], ["N", 0.6667, 0.6667, 0.4786], ["N", 0.8333, 1.0, 0.4786], ["N", 0.6667, 0.1667, 0.4786], ["N", 0.8333, 0.5, 0.4786], ["N", 0.0, 0.8333, 0.4786], ["N", 1.0, 0.3333, 0.4786], ["Ga", 0.1667, 0.6667, 0.4364], ["Ga", 0.3333, 1.0, 0.4364], ["Ga", 0.1667, 0.1667, 0.4364], ["Ga", 0.3333, 0.5, 0.4364], ["Ga", 0.5, 0.8333, 0.4364], ["Ga", 0.5, 0.3333, 0.4364], ["Ga", 0.6667, 0.6667, 0.4364], ["Ga", 0.8333, 1.0, 0.4364], ["Ga", 0.6667, 0.1667, 0.4364], ["Ga", 0.8333, 0.5, 0.4364], ["Ga", 0.0, 0.8333, 0.4364], ["Ga", 1.0, 0.3333, 0.4364], ["N", 0.0, 0.5, 0.4226], ["N", 0.1667, 0.8333, 0.4226], ["N", 0.0, 0.0, 0.4226], ["N", 0.1667, 0.3333, 0.4226], ["N", 0.3333, 0.6667, 0.4226], ["N", 0.3333, 0.1667, 0.4226], ["N", 0.5, 0.5, 0.4226], ["N", 0.6667, 0.8333, 0.4226], ["N", 0.5, 0.0, 0.4226], ["N", 0.6667, 0.3333, 0.4226], ["N", 0.8333, 0.6667, 0.4226], ["N", 0.8333, 0.1667, 0.4226], ["Ga", 0.0, 0.5, 0.3805], ["Ga", 0.1667, 0.8333, 0.3805], ["Ga", 0.0, 0.0, 0.3805], ["Ga", 0.1667, 0.3333, 0.3805], ["Ga", 0.3333, 0.6667, 0.3805], ["Ga", 0.3333, 0.1667, 0.3805], ["Ga", 0.5, 0.5, 0.3805], ["Ga", 0.6667, 0.8333, 0.3805], ["Ga", 0.5, 0.0, 0.3805], ["Ga", 0.6667, 0.3333, 0.3805], ["Ga", 0.8333, 0.6667, 0.3805], ["Ga", 0.8333, 0.1667, 0.3805], ["N", 0.1667, 0.6667, 0.3667], ["N", 0.3333, 1.0, 0.3667], ["N", 0.1667, 0.1667, 0.3667], ["N", 0.3333, 0.5, 0.3667], ["N", 0.5, 0.8333, 0.3667], ["N", 0.5, 0.3333, 0.3667], ["N", 0.6667, 0.6667, 0.3667], ["N", 0.8333, 1.0, 0.3667], ["N", 0.6667, 0.1667, 0.3667], ["N", 0.8333, 0.5, 0.3667], ["N", 0.0, 0.8333, 0.3667], ["N", 1.0, 0.3333, 0.3667], ["H", 0.3333, 1.0, 0.3447], ["H", 0.1667, 0.1667, 0.3447], ["H", 0.3333, 0.5, 0.3447], ["H", 0.5, 0.8333, 0.3447], ["H", 0.6667, 0.6667, 0.3447], ["H", 0.6667, 0.1667, 0.3447], ["H", 0.8333, 0.5, 0.3447], ["H", 0.0, 0.8333, 0.3447], ["H", 1.0, 0.3333, 0.3447], ["Ga", 0.9979, 0.4979, 0.9997], ["Ga", 0.1717, 0.8317, 0.9983], ["Ga", 0.0011, 0.9994, 0.9996], ["Ga", 0.164, 0.3294, 0.0029], ["Ga", 0.3347, 0.6664, 0.0011], ["Ga", 0.333, 0.1659, 0.0047], ["Ga", 0.4982, 0.5012, 0.9992], ["Ga", 0.6741, 0.8318, 0.9986], ["Ga", 0.5027, 0.998, 0.9992], ["Ga", 0.6659, 0.3319, 0.9995], ["Ga", 0.8297, 0.6615, 0.9994], ["Ga", 0.8343, 0.1668, 1.0], ["N", 0.1671, 0.6641, 0.0135], ["N", 0.3359, 0.9981, 0.014], ["N", 0.1637, 0.1634, 0.0161], ["N", 0.332, 0.4992, 0.0137], ["N", 0.5048, 0.8311, 0.0132], ["N", 0.5015, 0.3373, 0.014], ["N", 0.665, 0.6635, 0.0138], ["N", 0.8359, 0.0002, 0.0138], ["N", 0.6662, 0.1648, 0.0132], ["N", 0.8325, 0.4974, 0.0141], ["N", 0.0021, 0.8309, 0.0116], ["N", 0.9993, 0.333, 0.0145], ["Ga", 0.1662, 0.6661, 0.0556], ["Ga", 0.3337, 0.9986, 0.056], ["Ga", 0.1652, 0.1657, 0.0571], ["Ga", 0.3338, 0.5003, 0.0561], ["Ga", 0.5016, 0.8335, 0.0555], ["Ga", 0.5016, 0.3354, 0.056], ["Ga", 0.6665, 0.6665, 0.0556], ["Ga", 0.8337, 0.0001, 0.0556], ["Ga", 0.6665, 0.1665, 0.0554], ["Ga", 0.8332, 0.4997, 0.0557], ["Ga", 0.0005, 0.833, 0.0549], ["Ga", 0.9992, 0.3334, 0.0561], ["N", 0.0, 0.5, 0.0697], ["N", 0.1667, 0.8333, 0.0697], ["N", 0.0, 0.0, 0.0697], ["N", 0.1667, 0.3333, 0.0697], ["N", 0.3333, 0.6667, 0.0697], ["N", 0.3333, 0.1667, 0.0697], ["N", 0.5, 0.5, 0.0697], ["N", 0.6667, 0.8333, 0.0697], ["N", 0.5, 0.0, 0.0697], ["N", 0.6667, 0.3333, 0.0697], ["N", 0.8333, 0.6667, 0.0697], ["N", 0.8333, 0.1667, 0.0697], ["Ga", 0.0, 0.5, 0.1119], ["Ga", 0.1667, 0.8333, 0.1119], ["Ga", 0.0, 0.0, 0.1119], ["Ga", 0.1667, 0.3333, 0.1119], ["Ga", 0.3333, 0.6667, 0.1119], ["Ga", 0.3333, 0.1667, 0.1119], ["Ga", 0.5, 0.5, 0.1119], ["Ga", 0.6667, 0.8333, 0.1119], ["Ga", 0.5, 0.0, 0.1119], ["Ga", 0.6667, 0.3333, 0.1119], ["Ga", 0.8333, 0.6667, 0.1119], ["Ga", 0.8333, 0.1667, 0.1119], ["N", 0.1667, 0.6667, 0.1256], ["N", 0.3333, 1.0, 0.1256], ["N", 0.1667, 0.1667, 0.1256], ["N", 0.3333, 0.5, 0.1256], ["N", 0.5, 0.8333, 0.1256], ["N", 0.5, 0.3333, 0.1256], ["N", 0.6667, 0.6667, 0.1256], ["N", 0.8333, 1.0, 0.1256], ["N", 0.6667, 0.1667, 0.1256], ["N", 0.8333, 0.5, 0.1256], ["N", 0.0, 0.8333, 0.1256], ["N", 1.0, 0.3333, 0.1256], ["Ga", 0.1667, 0.6667, 0.1678], ["Ga", 0.3333, 1.0, 0.1678], ["Ga", 0.1667, 0.1667, 0.1678], ["Ga", 0.3333, 0.5, 0.1678], ["Ga", 0.5, 0.8333, 0.1678], ["Ga", 0.5, 0.3333, 0.1678], ["Ga", 0.6667, 0.6667, 0.1678], ["Ga", 0.8333, 1.0, 0.1678], ["Ga", 0.6667, 0.1667, 0.1678], ["Ga", 0.8333, 0.5, 0.1678], ["Ga", 0.0, 0.8333, 0.1678], ["Ga", 1.0, 0.3333, 0.1678], ["N", 0.0, 0.5, 0.1816], ["N", 0.1667, 0.8333, 0.1816], ["N", 0.0, 0.0, 0.1816], ["N", 0.1667, 0.3333, 0.1816], ["N", 0.3333, 0.6667, 0.1816], ["N", 0.3333, 0.1667, 0.1816], ["N", 0.5, 0.5, 0.1816], ["N", 0.6667, 0.8333, 0.1816], ["N", 0.5, 0.0, 0.1816], ["N", 0.6667, 0.3333, 0.1816], ["N", 0.8333, 0.6667, 0.1816], ["N", 0.8333, 0.1667, 0.1816], ["Ga", 0.0, 0.5, 0.2237], ["Ga", 0.1667, 0.8333, 0.2237], ["Ga", 0.0, 0.0, 0.2237], ["Ga", 0.1667, 0.3333, 0.2237], ["Ga", 0.3333, 0.6667, 0.2237], ["Ga", 0.3333, 0.1667, 0.2237], ["Ga", 0.5, 0.5, 0.2237], ["Ga", 0.6667, 0.8333, 0.2237], ["Ga", 0.5, 0.0, 0.2237], ["Ga", 0.6667, 0.3333, 0.2237], ["Ga", 0.8333, 0.6667, 0.2237], ["Ga", 0.8333, 0.1667, 0.2237], ["N", 0.1667, 0.6667, 0.2375], ["N", 0.3333, 1.0, 0.2375], ["N", 0.1667, 0.1667, 0.2375], ["N", 0.3333, 0.5, 0.2375], ["N", 0.5, 0.8333, 0.2375], ["N", 0.5, 0.3333, 0.2375], ["N", 0.6667, 0.6667, 0.2375], ["N", 0.8333, 1.0, 0.2375], ["N", 0.6667, 0.1667, 0.2375], ["N", 0.8333, 0.5, 0.2375], ["N", 0.0, 0.8333, 0.2375], ["N", 1.0, 0.3333, 0.2375], ["H", 0.3333, 1.0, 0.2595], ["H", 0.1667, 0.1667, 0.2595], ["H", 0.3333, 0.5, 0.2595], ["H", 0.5, 0.8333, 0.2595], ["H", 0.6667, 0.6667, 0.2595], ["H", 0.6667, 0.1667, 0.2595], ["H", 0.8333, 0.5, 0.2595], ["H", 0.0, 0.8333, 0.2595], ["H", 1.0, 0.3333, 0.2595], ["O", 0.663, 0.0298, 0.6904], ["O", 0.8975, 0.0352, 0.8301], ["O", 0.5419, 0.7046, 0.9197], ["O", 0.9468, 0.2833, 0.7995], ["O", 0.1558, 0.3076, 0.9628], ["O", 0.0899, 0.5541, 0.8787], ["Sc", 0.1216, 0.0913, 0.7638], ["O", 0.6364, 0.4557, 0.9136], ["O", 0.4603, 0.1618, 0.906], ["O", 0.315, 0.1852, 0.9661], ["Sc", 0.0767, 0.9586, 0.8302], ["O", 0.9759, 0.1704, 0.9135], ["Sc", 0.9074, 0.0743, 0.8768], ["O", 0.6813, 0.0499, 0.812], ["O", 0.1266, 0.898, 0.8902], ["Sc", 0.6751, 0.1901, 0.7138], ["Sc", 0.8202, 0.5118, 0.6667], ["O", 0.3047, 0.6025, 0.6445], ["Sc", 0.7156, 0.679, 0.9288], ["Sc", 0.0057, 0.3328, 0.9373], ["Sc", 0.8225, 0.0068, 0.9363], ["O", 0.3647, 0.1788, 0.6437], ["O", 0.6953, 0.9905, 0.8943], ["O", 0.4045, 0.9826, 0.7991], ["Si", 0.9573, 0.8102, 0.8899], ["O", 0.8549, 0.6739, 0.6434], ["O", 0.5262, 0.2158, 0.6905], ["O", 0.0007, 0.8969, 0.7856], ["O", 0.8313, 0.44, 0.8558], ["Sc", 0.371, 0.289, 0.8231], ["O", 0.577, 0.6074, 0.8724], ["Si", 0.4077, 0.5889, 0.9375], ["O", 0.8547, 0.8656, 0.6885], ["O", 0.4208, 0.9307, 0.8573], ["O", 0.911, 0.794, 0.8553], ["O", 0.8444, 0.3582, 0.6945], ["Sc", 0.2392, 0.747, 0.8736], ["O", 0.1594, 0.0095, 0.6929], ["Sc", 0.5612, 0.7821, 0.8769], ["Sc", 0.5426, 0.0503, 0.8902], ["O", 0.2432, 0.2097, 0.9189], ["O", 0.3103, 0.4002, 0.6874], ["O", 0.213, 0.8208, 0.9602], ["Sc", 0.8444, 0.0116, 0.6726], ["O", 0.5946, 0.4907, 0.7471], ["Si", 0.7486, 0.5843, 0.7323], ["O", 0.3078, 0.0834, 0.8393], ["O", 0.7278, 0.8361, 0.9608], ["O", 0.5961, 0.4455, 0.8305], ["Sc", 0.6543, 0.4445, 0.7879], ["Sc", 0.4825, 0.2974, 0.9359], ["O", 0.6242, 0.1965, 0.8609], ["Sc", 0.7104, 0.6579, 0.8399], ["Si", 0.3384, 0.9553, 0.8302], ["Sc", 0.1538, 0.3411, 0.7194], ["O", 0.6588, 0.8155, 0.8364], ["O", 0.6482, 0.3272, 0.9602], ["Sc", 0.8212, 0.4841, 0.9363], ["O", 0.8378, 0.5212, 0.7485], ["Sc", 0.9892, 0.3399, 0.6665], ["O", 0.0193, 0.6658, 0.6922], ["O", 0.9773, 0.4759, 0.9606], ["Sc", 0.7774, 0.2558, 0.8302], ["Si", 0.3253, 0.4692, 0.6557], ["O", 0.5285, 0.1619, 0.7432], ["Sc", 0.4511, 0.2895, 0.7386], ["Si", 0.7447, 0.9478, 0.8146], ["Si", 0.5111, 0.1971, 0.6567], ["Si", 0.546, 0.935, 0.6663], ["Sc", 0.1843, 0.1603, 0.6713], ["O", 0.0979, 0.1104, 0.8619], ["O", 0.3671, 0.6671, 0.8668], ["O", 0.4922, 0.965, 0.96], ["Si", 0.1765, 0.1781, 0.9503], ["O", 0.6376, 0.8874, 0.6454], ["O", 0.131, 0.4958, 0.6956], ["O", 0.6506, 0.3304, 0.6421], ["O", 0.7647, 0.6614, 0.7977], ["O", 0.7714, 0.1805, 0.7523], ["O", 0.0187, 0.015, 0.6448], ["Sc", 0.0742, 0.2487, 0.8265], ["O", 0.2675, 0.3953, 0.8348], ["O", 0.8148, 0.7465, 0.7436], ["O", 0.4751, 0.5139, 0.9585], ["O", 0.0318, 0.0355, 0.9595], ["O", 0.3976, 0.8261, 0.6785], ["O", 0.0235, 0.198, 0.691], ["O", 0.1799, 0.8245, 0.8347], ["O", 0.4478, 0.297, 0.7832], ["O", 0.9946, 0.5006, 0.6438], ["O", 0.3646, 0.8432, 0.9116], ["O", 0.878, 0.3695, 0.9085], ["Si", 0.3526, 0.8353, 0.9461], ["O", 0.4676, 0.491, 0.6417], ["Sc", 0.5836, 0.1092, 0.7794], ["O", 0.3527, 0.6815, 0.9583], ["Sc", 0.1931, 0.685, 0.6695], ["O", 0.1654, 0.1551, 0.8043], ["O", 0.4033, 0.3164, 0.8694], ["O", 0.7338, 0.5535, 0.6987], ["O", 0.848, 0.1686, 0.9605], ["O", 0.2536, 0.239, 0.7363], ["Sc", 0.3543, 0.4787, 0.8735], ["Sc", 0.9812, 0.5133, 0.7214], ["Sc", 0.0056, 0.8405, 0.6735], ["O", 0.9448, 0.2822, 0.8599], ["O", 0.9963, 0.1568, 0.7555], ["O", 0.2867, 0.4844, 0.9163], ["O", 0.6928, 0.2942, 0.7978], ["O", 0.0361, 0.3977, 0.7476], ["O", 0.868, 0.8833, 0.9041], ["Sc", 0.6081, 0.3647, 0.8719], ["O", 0.8015, 0.6269, 0.961], ["O", 0.1778, 0.3366, 0.6415], ["Si", 0.94, 0.4191, 0.8759], ["O", 0.8837, 0.6638, 0.9071], ["Sc", 0.2642, 0.1164, 0.8844], ["Si", 0.9299, 0.2535, 0.7648], ["Si", 0.8362, 0.7974, 0.7767], ["O", 0.5187, 0.0514, 0.6452], ["O", 0.7578, 0.8873, 0.7834], ["O", 0.859, 0.1765, 0.6431], ["O", 0.164, 0.8168, 0.6444]]}, "definitions": "The barrier for holes is the channel's valence edge less the insulator's, and that for electrons is the insulator's conduction edge less the channel's. By our own rule, the glass's valence edge passes over one filled level for every 20 anions, which in oxides usually puts it 0.2 to 0.7 eV under the highest, and with nitrogen can put it further. Its conduction edge passes over up to as many empty levels that are spread over fewer than ten atoms.", "run_times": ["r²SCAN and HSE06 on the channel's crystal (4 atoms): 11 s on 16 vCPUs (Intel Xeon).", "melt, quench and vibrations of the glass with PET-MAD, 6 runs (106 atoms): 912 to 1,011 s each on 4 vCPUs (Intel Xeon).", "r²SCAN relaxation of the glass in the DFT code, 6 runs (106 atoms): 208 to 504 s each on 16 vCPUs (AMD EPYC, Intel Xeon).", "levels of the glass in the DFT code, once with HSE06 and twice with dielectric-dependent PBE0, 6 runs (106 atoms): 251 to 939 s each on 16 vCPUs (AMD EPYC, Intel Xeon).", "melt and quench of the insulator on the channel with PET-MAD, 10 runs (291 atoms): 1,056 to 1,921 s each on 16 vCPUs (AMD EPYC, Intel Xeon).", "r²SCAN relaxation of the stack in the DFT code, 10 runs (381 atoms): 415 to 1,038 s each on 16 vCPUs (AMD EPYC, Intel Xeon)."]}